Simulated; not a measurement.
{"material": "A free film of polar orthorhombic (Pca2₁) ZrO2 with (100) faces, 6 layers of cations thick, at -1.5% biaxial strain, bare", "series": ["A free film of polar orthorhombic (Pca2₁) ZrO2 with (100) faces, 6 layers of cations thick, bare. What changes is the strain.", "A free film of a compound in the phase polar orthorhombic (Pca2₁) with (100) faces, 6 layers of cations thick, at -1.5% biaxial strain, bare. What changes is the compound.", "A free film of ZrO2 with faces that come from the fluorite cube's {100}, 6 layers of cations thick, at -1.5% biaxial strain, bare. What changes is the phase and its face."], "method": "Plane-wave PAW DFT in VASP 6.6.1, with static nuclei and a 600 eV cutoff, on a neutral periodic film of Zr12O24 with 14 Å of vacuum and a dipole correction. It was cut from the crystal's r²SCAN+rVV10 structure (indexed on a cell of 5.273, 5.062 and 5.085 Å at 90.0°, 90.0° and 90.0°), with a face of 4.986 × 5.008 Å at 90.0°. Energies are on a 2×2 k-mesh that is shifted off Γ. Levels are on a 2×2 one with Γ, which can miss a band's edge, and so are HSE06's energies, as differences from r²SCAN+rVV10's. One-shot HSE06 is HSE06's energy and levels on r²SCAN+rVV10's orbitals, without self-consistency. There is no vibrational energy, substrate or electrode. The learned potential PET-MAD, with an electrostatic term of ours, relaxed 177 arrangements of a face on 1 cut between the layers of cations, with the inside held, and then 10 whole films. It also relaxed 17 starts made from the forms that like films take at another thickness or strain, in a smaller cell or in a like compound. With steps from PET-MAD, r²SCAN+rVV10 relaxed 1 structure. No larger cell was searched, and no other phase unless this film or a like one fell into it. Every atom was free, with no symmetry. The other functionals' values are single points on that structure and on its crystal's. By our own marks, a film keeps its phase if at most a twentieth of its middle layers' bonds break, as few are new, and as vectors they lie within 0.35 Å of the crystal's on average. A bond that moves by over 1.2 Å counts as broken.", "known_errors": ["r²SCAN+rVV10's bare surface energies, as means over Wulff shapes, against 17 measured on oxides, nearly all by calorimetry on powders: 28% off on average (our mark is 25%), and 7 are too large in size; the changes between them are 79% off (mark 50%), and 37 of 49 go the right way. This missed our marks. The measurements disagree too: monoclinic ZrO2 has 3.45 J/m² by its heat of solution (Radha et al., 2009), and 1.93 by that of adsorbing water (Drazin and Castro, 2015).", "r²SCAN+rVV10's shifts of the outer atoms, against 18 from diffraction on TiO2, Al2O3, MgO and ZnO: 64% off on average (our mark is 40%), and 12 are too large in size; 16 of 18 have the right sign. This missed our marks.", "The crystals' ionisation energies in HSE06, one-shot or self-consistent, against 9 from photoemission on oxides and GaN: 7% off on average (our mark is 10%), and 3 are too large in size; the changes between them are 71% off (mark 50%), and 24 of 27 go the right way. This missed our marks.", "A search with twice the effort, from another seed, found a lower form, by over 0.02 J/m², in 0 of 40 bare films that keep their phase. The largest gain was 0.00 J/m², or 0% of their mean surface energy.", "The records give the forms so found, but a film with no such start may have missed as much.", "In PBEsol, Quantum ESPRESSO's energies for each area differ from VASP's by 1.1% on average, in 82 of our bare films.", "On average over the 319 of our bare ZrO2 films that had both, one-shot HSE06 differs from self-consistent HSE06 by 0.2% in the energy for each area, +0.05 eV (+0.6%) in the ionisation energy and +0.12 eV (+2.4%) in the gap."], "thickness_at_the_crystal's_density_nm": 1.6, "r²SCAN+rVV10_phase": "Of the 42 bonds that its middle has as cut, it has broken 0, and it has made 0 new. As vectors they lie 0.12 Å from the crystal's. The coordination there is 6.5. So it keeps its phase.", "energies": {"about": "The film's energy over that of its crystal under the same strain, for the area of its two faces, so it's their mean.", "surface_energy_J_per_m2": {"r²SCAN+rVV10": 1.802, "r²SCAN": 1.53, "PBEsol": 1.481, "LDA": 1.769, "one-shot HSE06": 1.386, "HSE06": 1.387, "spread_as_percent_of_the_main_value": 23}, "the_compound's_usual_phase": "monoclinic (P2₁/c)", "the_film's_energy_over_that_phase's_crystal_meV_per_cation": {"r²SCAN+rVV10": 522.4, "r²SCAN": 473.7, "PBEsol": 449.7, "LDA": 495.1, "one-shot HSE06": 441.5, "HSE06": 442.2}, "its_own_crystal's_part_of_that_meV_per_cation": {"r²SCAN+rVV10": 54.2, "r²SCAN": 76.2, "PBEsol": 65.0, "LDA": 35.5, "one-shot HSE06": 81.4, "HSE06": 81.8}}, "r²SCAN+rVV10_stress": {"about": "The film's stress beyond its crystal's, as the mean of its two faces. It's positive where a face would shrink, and x is along the cell's first axis.", "surface_stress_N_per_m": {"xx": 0.46, "yy": 0.27, "xy": -5.22}, "the_crystal's_own_GPa": {"xx": -5.98, "yy": -6.1, "xy": 0.02}}, "r²SCAN+rVV10_polarisation": {"cations'_mean_shift_against_the_anions_along_x_y_and_the_normal_A": {"in_the_crystal": [0.0, -0.314, 0.0], "in_the_film's_middle": [0.005, -0.262, 0.0]}, "about_that_shift": "The film's is the crystal's, plus the mean change in each middle cation's offset from the centre of the 8 anions that are its nearest in the unstrained crystal.", "that_shift_in_the_middle_along_the_crystal's_as_percent_of_it": 83}, "levels_eV": {"the_top's_vacuum_over_the_bottom's": {"r²SCAN+rVV10": 0.0, "r²SCAN": 0.0, "PBEsol": 0.0, "LDA": 0.0, "HSE06": 0.0}, "about_the_edges": "Against the vacuum beside each face. The film's own edges are its last filled and first empty levels, wherever in the film they lie. The crystal's edges are those of the bulk, placed by the mean potential at the middle layers' cations, so they leave out surface states and confinement.", "the_film's_own_edges": {"r²SCAN+rVV10": {"top": {"ionisation_energy": 7.72, "electron_affinity": 3.59}, "bottom": {"ionisation_energy": 7.72, "electron_affinity": 3.59}, "gap": 4.13}, "one-shot HSE06": {"top": {"ionisation_energy": 8.49, "electron_affinity": 3.15}, "bottom": {"ionisation_energy": 8.49, "electron_affinity": 3.15}, "gap": 5.34}, "HSE06": {"top": {"ionisation_energy": 8.45, "electron_affinity": 3.22}, "bottom": {"ionisation_energy": 8.45, "electron_affinity": 3.22}, "gap": 5.23}}, "the_crystal's_edges": {"r²SCAN+rVV10": {"top": {"ionisation_energy": 7.89, "electron_affinity": 3.5}, "bottom": {"ionisation_energy": 7.89, "electron_affinity": 3.5}, "gap": 4.39}, "one-shot HSE06": {"top": {"ionisation_energy": 8.64, "electron_affinity": 3.04}, "bottom": {"ionisation_energy": 8.64, "electron_affinity": 3.04}, "gap": 5.6}, "HSE06": {"top": {"ionisation_energy": 8.65, "electron_affinity": 3.14}, "bottom": {"ionisation_energy": 8.65, "electron_affinity": 3.14}, "gap": 5.5}}}, "r²SCAN+rVV10_structure": {"about": "Coordinations are Hoppe's effective ones, with their weighted bond lengths. An anion's charge is Bader's, with its hydrogens'. A face's anions are those down to 1.2 Å under its outer layer of cations.", "space_group_within_0.05_A": "Pc", "its_cut_leaves_two_like_faces": true, "the_crystal": {"coordination": 6.8, "bond_A": 2.138, "bader_charge_e": 2.68, "anions": ["4 O on 3 cations at 2.11 Å, -1.33 e", "4 O on 4 cations at 2.18 Å, -1.34 e"]}, "layers_of_cations_from_the_top": {"coordination": [4.8, 6.1, 6.5, 6.5, 6.1, 4.8], "bond_A": [2.046, 2.111, 2.126, 2.126, 2.111, 2.046], "bader_charge_e": [2.6, 2.67, 2.67, 2.67, 2.67, 2.6]}, "spacings_between_them_A": [2.705, 2.689, 2.68, 2.689, 2.705], "their_changes_from_the_crystal's_percent": [1.6, 0.9, 0.6, 0.9, 1.6], "each_face's_anions_and_any_foreign_ones_inside": {"top": ["2 O on 2 cations at 2.01 Å, -1.27 e", "1 O on 3 cations at 2.08 Å, -1.31 e", "1 O on 4 cations at 2.23 Å, -1.35 e"], "bottom": ["2 O on 2 cations at 2.01 Å, -1.27 e", "1 O on 3 cations at 2.08 Å, -1.31 e", "1 O on 4 cations at 2.23 Å, -1.35 e"]}, "cell_A": [[4.986, 0.0, 0.0], [0.0, 5.008, 0.0], [0.0, 0.0, 29.5]], "fractional_positions": {"O": "0.4987 0.0007 0.7633; 0.0094 0.5363 0.7574; 0.9608 0.0747 0.7009; 0.4820 0.5047 0.6925; 0.4798 0.0059 0.6740; 0.9545 0.5889 0.6632; 0.0654 0.1032 0.6108; 0.5364 0.5058 0.5973; 0.5384 0.0064 0.5850; 0.0667 0.6086 0.5706; 0.9370 0.1114 0.5205; 0.4666 0.5057 0.5052; 0.4667 0.0057 0.4948; 0.9370 0.6114 0.4795; 0.0667 0.1086 0.4294; 0.5384 0.5064 0.4150; 0.5364 0.0058 0.4027; 0.0654 0.6032 0.3892; 0.9546 0.0888 0.3368; 0.4799 0.5060 0.3260; 0.4821 0.0047 0.3075; 0.9610 0.5746 0.2991; 0.0094 0.0361 0.2426; 0.4987 0.5004 0.2367", "Zr": "0.2611 0.2550 0.7313; 0.7446 0.7666 0.7252; 0.7413 0.2559 0.6416; 0.2672 0.7583 0.6315; 0.2688 0.2544 0.5508; 0.7367 0.7554 0.5400; 0.7367 0.2554 0.4600; 0.2688 0.7544 0.4492; 0.2672 0.2584 0.3685; 0.7414 0.7560 0.3584; 0.7447 0.2665 0.2748; 0.2612 0.7550 0.2687"}}, "run_times": ["a crystal's r²SCAN+rVV10 relaxation in VASP, with steps from PET-MAD, 11 runs (12 to 24 atoms): 274 to 1,537 s each on 16 vCPUs (AMD EPYC, Intel Xeon).", "a search of the faces with the learned potential PET-MAD, 2 runs (36 atoms): 97 to 168 s each on 16 vCPUs (AMD EPYC).", "a film's r²SCAN+rVV10 relaxation in VASP, with steps from PET-MAD (36 atoms): 817 s on 16 vCPUs (AMD EPYC).", "relaxations with the learned potential PET-MAD, 2 runs (36 atoms): 35 to 43 s each on 8 vCPUs (AMD EPYC, Intel Xeon).", "a film's single points in VASP, in r²SCAN+rVV10, r²SCAN, PBEsol and the LDA, with Bader's charges by critic2 (36 atoms): 743 s on 16 vCPUs (Intel Xeon).", "a film's one-shot HSE06 single point in VASP, after one in r²SCAN+rVV10 (36 atoms): 341 s on 16 vCPUs (AMD EPYC).", "a film's HSE06 single point in VASP, after one in r²SCAN+rVV10 (36 atoms): 1,954 s on 32 vCPUs (Intel Xeon).", "a crystal's single points in VASP, in r²SCAN+rVV10, r²SCAN, PBEsol and the LDA, with Bader's charges by critic2, 2 runs (12 atoms): 142 to 202 s each on 8 vCPUs (AMD EPYC).", "a crystal's one-shot HSE06 single point in VASP, after one in r²SCAN+rVV10, 4 runs (12 atoms): 88 to 197 s each on 8 vCPUs (AMD EPYC).", "a crystal's HSE06 single point in VASP, after one in r²SCAN+rVV10, 2 runs (12 atoms): 620 to 796 s each on 16 vCPUs (AMD EPYC, Intel Xeon).", "a crystal's single points in VASP, in r²SCAN+rVV10, r²SCAN, PBEsol and the LDA, with Bader's charges by critic2, 2 runs (12 atoms): 179 to 240 s each on 16 vCPUs (AMD EPYC).", "a crystal's HSE06 single point in VASP, after one in r²SCAN+rVV10, 2 runs (12 atoms): 1,148 to 1,197 s each on 32 vCPUs (AMD EPYC).", "a crystal's r²SCAN+rVV10 relaxation in VASP, with steps from PET-MAD, 2 runs (12 atoms): 330 to 446 s each on 8 vCPUs (Intel Xeon)."]}